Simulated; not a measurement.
{"formula": "GaNH2", "space_group": "P3m1", "property": "relaxed structure and formation energy", "method": {"name": "r²SCAN+rVV10", "program": "dft", "known_error": "On layered crystals in our tests, it missed measured formation enthalpies by 0.08 eV per atom and volumes by 1.9% on average. Its competing phases and elements may have used any of our builds. Put on one zero, their energies agreed within 0.13 meV per atom in nine of ten, but about one magnetic run in fifty ended in another state."}, "notes": ["A learned potential took the relaxation's first steps, and DFT finished it. No distortion of lower symmetry was looked for, except any that an order of spins or orbitals brings, so the crystal may be unstable against one.", "The hull is built from a list of measured and predicted phases of these elements, in the same method. Most of those were relaxed by a learned potential and then loosely by DFT, which in a few left the potential's cell as it was.", "The formation energy leaves out zero-point energy, which matters with so much hydrogen, and in our tests those of compounds rich in N–H bonds lay 0.06 to 0.19 eV per atom below their measured enthalpies.", "A label such as H1 counts that element's sites, in the structure's order.", "The formation energy is relative to α-Ga, N₂ molecules and H₂ molecules.", "Our list of phases has no other structure of this formula, so none was compared.", "The gap in r²SCAN+rVV10 is typically 20 to 30% too narrow, by our tests."], "structure": {"cell": {"a": 3.183, "c": 4.639}, "sites": [["Ga", "1a", 0, 0, 0], ["N", "1b", "1/3", "2/3", 0.1388], ["H", "1a", 0, 0, 0.6624], ["H", "1b", "1/3", "2/3", 0.359]], "relaxed_in": "r²SCAN+rVV10", "before_relaxation": {"source": "a calculated one from the Alexandria database", "space_group": "P3m1", "cell": {"a": 3.224, "c": 4.872}, "sites": [["Ga", "1a", 0, 0, 0], ["N", "1b", "1/3", "2/3", 0.1348], ["H", "1a", 0, 0, 0.677], ["H", "1b", "1/3", "2/3", 0.3458]]}}, "values": {"formation_energy_eV_per_atom": -0.365, "energy_above_hull_meV_per_atom": 0, "cohesive_energy_eV_per_atom": 3.49, "band_gap_eV": 3.91, "gap_is_direct": true, "least_direct_gap_eV": 3.91, "density_g_per_cm3": 3.5, "volume_Å3_per_atom": 10.18, "magnetic_order": "none", "dimensions_of_bonding": 2, "is_polar": true, "nearest_neighbours_Å": {"N–H": 1.02, "Ga–H": 1.57}, "neighbours": {"Ga": "1 H at 1.57 Å and 3 N at 1.95 Å [GaHN₃ tetrahedron]", "N": "1 H at 1.02 Å and 3 Ga at 1.95 Å", "H1": "1 Ga at 1.57 Å", "H2": "1 N at 1.02 Å"}, "shortest_distances_of_other_pairs_Å": {"Ga–Ga": 3.18}, "lowest_mixture_of_other_formulas": [{"formula": "NH3", "space_group": "P2_13", "share_of_atoms": 0.667, "formation_energy_eV_per_atom": -0.365, "structure_is_from": "the Materials Project"}, {"formula": "GaN", "space_group": "P6_3mc", "share_of_atoms": 0.167, "formation_energy_eV_per_atom": -0.713, "structure_is_from": "the Materials Project"}, {"formula": "Ga", "share_of_atoms": 0.167}], "energy_above_that_mixture_meV_per_atom": -3}, "notes_on_the_results": {"notes": ["Through its 3 N, Ga shares corners with 6 Ga (Ga–N–Ga 110°).", "The strongest bonds, judged by their lengths, form layers, and the shortest contact between those is H–H at 2.31 Å.", "No moments survive from a start with parallel spins.", "The band gap is direct, at A."]}, "run_times": {"relaxation_and_ground_state": ["The learned potential PET-MAD, first guess at the structure, which DFT may not use (4 atoms): 11 s on 4 vCPUs (AMD EPYC).", "r²SCAN+rVV10 single point (4 atoms, 240 k-points, spin-polarised): 6 s on 4 vCPUs (AMD EPYC).", "r²SCAN+rVV10 relaxation, 2 runs (4 atoms): 6 s (240 k-points, 8 steps) and 10 s (1,125 k-points, 2 steps) on 4 vCPUs (AMD EPYC).", "r²SCAN+rVV10 single point with band energies, 3 runs (4 atoms, 240 k-points): from 3 s (bands at 15 k-points) to 5 s (bands at 17 k-points) on 4 vCPUs (AMD EPYC), summing to 13 s.", "Together these used 3.1 vCPU-minutes."]}}